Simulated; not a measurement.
{"formula": "Li2MnOF3", "space_group": "P4_1", "property": "orbital make-up of the electronic states", "method": {"name": "r²SCAN+U (U = 1.7 eV on Mn), with Löwdin's projections of the states", "program": "our DFT code", "known_error": "In our tests on eleven compounds of Cr to Ni, VASP's U, which acts on other orbitals than our DFT code's, gave the d states 1 to 9 points more of the valence edge, in one made the lowest empty state another band's, and moved the d states' centre up by up to 0.4 eV and the anion's p down by up to 0.6 in the five where those were compared, while another choice of orbitals often changes a share by 10 to 60% of itself."}, "notes": ["Our DFT code projects the states on free atoms' orbitals, made orthogonal by Löwdin's method, and our own script averages over energy, so counts and shares are approximate.", "A shell's centre is the mean energy of the middle 80% of its filled states, over all its element's atoms, and its marks are the means around their 10% and 90% points. Its count includes its share of the bonds, so a formally empty shell has one too.", "What a shell has below the lowest energy that is counted, as in the 2s bands of N, O and F, is left out, so its count can be short.", "Energies are from the valence-band top, and states are counted down to −12 eV. A shell may have gaps between its marks, so its centre is a mean and needn't be a level. Weight in a distant band can pull a mark far out, and the centre too.", "The U lowers the filled states of the shell that it acts on and raises the empty ones, so these figures depend on its size.", "The shares of the highest filled and the lowest empty state are means over any states that are degenerate with them. Those within 0.3 eV can differ, since a flatter band nearby can outweigh that state.", "The rest of the states lies in shells that aren't named, such as most elements' outer s, or in no orbital, as between the atoms. Most metals' empty p shells aren't projected on, so their neighbours' counts and shares take in part of that weight.", "The remaining notes are on the crystal's structure and ground state.", "In our tests on five chlorides and bromides, the gap in r²SCAN with a U was up to 1.5 eV too narrow. We have tested no fluoride, whose gap may be several eV too narrow.", "r²SCAN+U can choose the wrong magnetic order, or give one to a crystal that really has none."], "caution": "The crystal's structure or ground state is in some doubt; see the notes after the results.", "values": {"filled_shells": {"Mn 3d": {"electrons_per_atom": 4.9, "centre_eV": -3.26, "lower_mark_eV": -5.7, "upper_mark_eV": -0.6}, "O 2p": {"electrons_per_atom": 5.1, "centre_eV": -2.43, "lower_mark_eV": -4.8, "upper_mark_eV": -0.5}, "F 2p": {"electrons_per_atom": 5.8, "centre_eV": -4.16, "lower_mark_eV": -5.5, "upper_mark_eV": -2.8}}, "shares_within_0.3_eV_of_the_valence_band_top_percent": {"Mn 3d": 45, "O 2p": 29, "F 2p": 21, "the rest": 5}, "shares_within_0.3_eV_of_the_conduction_band_bottom_percent": {"Mn 3d": 57, "O 2p": 27, "F 2p": 10, "the rest": 6}, "shares_of_the_highest_filled_state_percent": {"Mn 3d": 47, "O 2p": 25, "F 2p": 24, "the rest": 4}, "shares_of_the_lowest_empty_state_percent": {"Mn 3d": 58, "O 2p": 25, "F 2p": 10, "the rest": 7}, "other_spins_edge_below_the_valence_band_top_eV": 1.33, "other_spins_edge_above_the_conduction_band_bottom_eV": 1.86, "top_and_bottom_have_opposite_spins": false}, "structure": {"cell": {"a": 5.939, "c": 8.13}, "sites": [["Li", "4a", 0.0177, 0.2305, 0], ["Li", "4a", 0.2425, 0.7348, 0.1134], ["Mn", "4a", 0.2432, 0.5027, 0.7508], ["O", "4a", 0.28, 0.4654, 0.9766], ["F", "4a", -0.0045, 0.7565, 0.7366], ["F", "4a", 0.024, 0.2598, 0.7515], ["F", "4a", 0.2192, 0.4994, 0.5087]], "relaxed_in": "r²SCAN+U (U = 1.7 eV on Mn)", "starting_structure": "a calculated one from the Materials Project"}, "ground_state": {"method": "r²SCAN+U", "program": "our DFT code", "energy_above_hull_meV_per_atom": 49, "magnetic_order": "ferromagnetic", "kind_of_order_is_decided_in_this_method": false}, "notes_on_the_results": {"notes": ["The remaining notes are on the crystal's structure and ground state.", "The magnetic order is undecided, since the lowest states are too close to rank with confidence.", "The gap depends on the order: in r²SCAN+U and on the same k-points, another state, with opposed spins and no net moment, has a gap that is 0.07 eV wider.", "The electrons with a U may settle in several states, and this is the lowest that a search found in this cell."]}, "run_times": {"this_property": ["Our DFT code, r²SCAN+U single point with density of states (28 atoms, 75 k-points, 700-point k-mesh for the density of states, spin-polarised): 65 s on 16 vCPUs (AMD EPYC)."]}}